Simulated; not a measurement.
{"formula": "RbCoVSe3", "space_group": "P2_1/m", "property": "band gap", "method": {"name": "HSE06, without phonons or spin–orbit coupling", "program": "dft", "known_error": "In our tests on 44 magnetic insulators of 3d metals, HSE06 missed the measured gap, mostly an edge of absorption, by 0.7 eV on average, and was usually too wide."}, "notes": ["Whether the gap is direct is judged in the zone of the magnetic cell, which is twice as large as the crystal's primitive cell and folds its bands.", "HSE06 can open a false gap in a magnetic chalcogenide, pnictide or intermetallic compound of V, Cr, Fe, Co or Ni that is really a metal, or make a real gap far too wide: in one of our tests three times the measured one.", "The remaining notes are on the crystal's structure and ground state.", "r²SCAN's large moments can open a gap in a chalcogenide or pnictide of Fe, Co or Ni that is really a metal, as FeSe is, though a real gap may also be over twice as wide.", "r²SCAN can choose the wrong magnetic order, or give one to a crystal that really has none."], "caution": "Some of these results are doubtful; see the notes after them.", "values": {"band_gap_eV": 1.09, "gap_type": "indirect, but nearly direct", "least_direct_gap_eV": 1.1}, "structure": {"cell": {"a": 8.806, "b": 3.786, "c": 9.985, "beta": 117.73}, "sites": [["Rb", "2e", 0.0104, 0.25, 0.2507], ["Co", "2e", 0.5348, 0.25, 0.6126], ["V", "2e", 0.4716, 0.25, 0.1603], ["Se", "2e", 0.3455, 0.25, 0.8663], ["Se", "2e", 0.6614, 0.25, 0.4434], ["Se", "2e", 0.7399, 0.25, 0.8647]], "relaxed_in": "r²SCAN", "starting_structure": "a calculated one from the Alexandria database"}, "ground_state": {"method": "r²SCAN", "program": "dft", "energy_above_hull_meV_per_atom": 17, "band_gap_eV": 0.32, "magnetic_order": "antiferromagnetic"}, "notes_on_the_results": {"notes": ["HSE06's state is the lower of two that were found with the d or f orbitals filled differently, by 19 meV per atom."]}, "run_times": {"this_property": ["HSE06 single point with band energies, 2 runs (24 atoms, 18 k-points, bands at 10 k-points, spin-polarised): 56 s to 2.5 min each on 32 vCPUs.", "PBEsol+U single point, 6 runs (24 atoms, 6 k-points, spin-polarised): 16 to 40 s each on 4 vCPUs (Intel Xeon), summing to 2.6 min.", "PBEsol+U search for the lowest filling of the orbitals (24 atoms, 6 k-points, spin-polarised, light settings): 8.1 min on 4 vCPUs (Intel Xeon).", "Together these used 2.5 vCPU-hours."]}}